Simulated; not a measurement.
{"formula": "CdCON2H4Cl2", "space_group": "P-1", "property": "point defect", "of": {"defect": "O vacancy"}, "method": {"name": "DD-RSH-CAM supercell at one k-point, with the atoms held where r²SCAN+rVV10 left them after a search in PBEsol, and corrected for its size", "program": "VASP 6.6.1, with our DFT code for the band gap and the permittivities, and pydefect 0.10.1 for the correction", "known_error": "Seven anion vacancies' levels were 0.2 eV from measured ones on average."}, "notes": ["Charges from +2 to 0 were calculated, in a supercell of 88 atoms whose images lie 10.4 Å apart. There, at one mean-value k-point, away from Γ, VASP relaxed six defect structures with PBEsol, and then, with r²SCAN+rVV10, the best at each charge that the defect held. A relaxation stops, often at its first step in the second functional, once it is predicted to gain under 4 meV more in the first or 8 meV in the second, and that gain is counted. One that runs out of steps may have up to 50 meV left. The size correction (after Kumagai and Oba) uses a static permittivity of 4.6 to 6.9 by axis.", "Only the nearest neighbours are listed, so longer bonds may be left out.", "In our tests on nine oxides of Zn, Cd or main-group metals, DD-RSH-CAM's gap was always wider than the measured one, by 0.7 eV on average. So this gap may be too wide, and levels may lie nearer one edge or both than is given.", "The remaining notes are on the crystal's structure and ground state.", "The gap in r²SCAN+rVV10 is typically 20 to 30% too narrow, by our tests."], "caution": "Some of these results are doubtful; see the notes after them.", "structure": {"cell": {"a": 3.739, "b": 8.072, "c": 9.648, "alpha": 76.63, "beta": 85.81, "gamma": 83.45}, "sites": [["Cd", "2i", 0.2633, 0.3823, 0.1828], ["C", "2i", 0.3221, 0.9713, 0.3135], ["O", "2i", 0.2145, 0.1228, 0.3245], ["N", "2i", 0.2288, 0.8386, 0.4151], ["N", "2i", 0.4802, 0.0613, 0.8011], ["H", "2i", 0.0828, 0.8579, 0.5041], ["H", "2i", 0.3343, 0.7182, 0.4134], ["H", "2i", 0.3727, 0.182, 0.801], ["H", "2i", 0.3698, 0.964, 0.8697], ["Cl", "2i", 0.19, 0.695, 0.9894], ["Cl", "2i", 0.2933, 0.5015, 0.6816]], "relaxed_in": "r²SCAN+rVV10", "starting_structure": "a measured one from the Crystallography Open Database"}, "values": {"host_band_gap_eV": 7.36, "stable_charges": [2, 0], "further_charges_may_be_stable": true, "transition_levels": [{"charges": "+2/0", "above_valence_band_eV": 2.75, "below_conduction_band_eV": 4.61}]}, "ground_state": {"method": "r²SCAN+rVV10", "program": "our DFT code", "energy_above_hull_meV_per_atom": 11, "magnetic_order": "none"}, "notes_on_the_results": {"notes": ["VASP then ran DD-RSH-CAM on three of the defect's structures and on the perfect cell, with the atoms held. Those are the states that were stable in r²SCAN or might become so, and the hybrid hasn't tested any other charge. The valence-band top is the perfect cell's highest level, moved by r²SCAN's step from its k-point to the true top, and the gap of 7.4 eV is DD-RSH-CAM's by our DFT code. DD-RSH-CAM's share of exact exchange falls from 100% at short range to 35% at long range, which is the inverse of the crystal's electronic permittivity, and is half way between at 0.4 Å.", "As the Fermi level rises through the gap, the defect's charge goes from +2 to 0. (+2/0) lies 2.75 eV above the valence-band top and 4.61 eV below the conduction-band bottom. It takes more than one electron at once (negative U), and there the charge +1 lies 1.12 eV higher. No negative state was found to be stable in the gap.", "Counting from the valence-band top, the study from r²SCAN+rVV10's energies, in HSE06's gap of 5.3 eV, has (+2/0) at 1.43 eV. That puts (+2/0) 3.82 eV below HSE06's conduction-band bottom.", "At a charge of +2, one H atom nearby moves 2.0 Å, and then has 1 O at 1.07 Å, while one other H atom moves 1.8 Å. At a charge of 0, one H atom nearby moves 1.2 Å away from the site, and then has 1 N at 1.02 Å, while 2 other H atoms move 0.7 to 0.9 Å towards the site.", "At a charge of +2, DD-RSH-CAM leaves a force of 1.4 eV/Å, net of any in the perfect cell, on an atom, so that state might gain up to some tenths of an eV by relaxing.", "No run was made at a negative charge, since the search stops where PBEsol shows no level of the defect's own for more electrons, so such a state isn't ruled out."]}, "run_times": {"this_property": ["Our DFT code, r²SCAN DFPT permittivity and Born charges with their ground state (22 atoms, 36 k-points, further k-points of its own for the field's response): 31 s on 16 vCPUs (AMD EPYC).", "Our DFT code, RPA@r²SCAN dielectric matrix at one q-point with its ground state (22 atoms, 3 k-points, 1,173 empty bands, 150 eV screening cutoff): 42 s on 16 vCPUs (Intel Xeon).", "Our DFT code, DD-RSH-CAM single point (22 atoms, 20 k-points): 80 s on 16 vCPUs (Intel Xeon).", "Our DFT code, DD-RSH-CAM's screened stand-in single point with band energies (22 atoms, 20 k-points, bands at 2 k-points): 98 s on 16 vCPUs (AMD EPYC).", "Our DFT code, r²SCAN single point (22 atoms, 36 k-points): 17 s on 4 vCPUs (AMD EPYC).", "Our DFT code, r²SCAN single point (22 atoms, 144 k-points): 12 s on 16 vCPUs (AMD EPYC).", "Our DFT code, r²SCAN single point with band energies, 2 runs (22 atoms, 36 k-points): 7 s (bands at 29 k-points) and 14 s (bands at 131 k-points) on 16 vCPUs (AMD EPYC).", "Our DFT code, HSE06 single point with band energies (22 atoms, 20 k-points, bands at 2 k-points): 46 s on 16 vCPUs (AMD EPYC).", "Our DFT code, r²SCAN single point with band energies (22 atoms, 96 k-points, bands at 4 k-points): 9 s on 16 vCPUs (AMD EPYC).", "Our DFT code, r²SCAN DFPT Γ-point phonons, permittivity and Born charges with their ground state (22 atoms, 36 k-points, further k-points of its own for the field's response): 41 s on 16 vCPUs (AMD EPYC).", "pydefect, finite-size charge corrections, 12 runs: 2 to 3 s each on 4 vCPUs, summing to 27 s.", "Its runs, timed or not, include those on the perfect crystal, and the semilocal search for the defect's structures."]}}